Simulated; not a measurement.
{"fragment": "CH3C(CH2)C(CH3)CH3", "formula": "C6H11", "face": "RuAl(110)", "about": "Part of a network of reactions for the thermal atomic layer deposition of RuAl on itself. The slab was cut from the crystal at rev-vdW-DF2's lattice (a = 2.993 Å), and is 6.3 Å thick, with its lowest 50% of atoms held and Al and Ru outermost. In rev-vdW-DF2 its surface energy is 42% above that of the lowest face that was tried, (100), at chemical potentials midway between those of the film's equilibria with its two neighbouring solids. In rev-vdW-DF2's tests of this slab with Cl, CO and an adatom, a finer k-mesh than the energies' moved an energy of adsorption by up to 0.007 eV (0.4%), a wider cell (where the site was the same) by 0.01 eV (0.6%), and more held layers by 0.05 eV (2.7%), where the percentages are of those energies' mean size. The clean slab has no moment in rev-vdW-DF2, but r²SCAN+rVV10 has a magnetic state that is 1 meV an atom lower, which isn't used.", "method": "Plane-wave PAW DFT. rev-vdW-DF2 made the structures and vibrations, from starts that learned potentials proposed, and r²SCAN+rVV10, optB88-vdW and RPBE are single points on those structures. optB88-vdW is close kin to rev-vdW-DF2, so their agreement shows little, and RPBE has no dispersion, so it binds large fragments too weakly. A star marks what is adsorbed. Each fragment is alone in its cell on a clean face, where a film that grows is crowded and rough. Energies are electronic, with no zero-point energy unless they say so. The slab is Al32Ru32, with its lowest 32 atoms held, in a cell of 1.01 nm² by 22.5 Å, with a dipole correction. Its k-mesh is 2×2 shifted for structures and 3×3 for energies, which are extrapolated from a Gaussian smearing of 0.2 eV. Each energy had a search for lower electronic states. rev-vdW-DF2's also tested for a magnet, and the other methods have spin only where it found one. Free molecules and solids were relaxed in rev-vdW-DF2 too, in cells and meshes of their own, and each method has one cutoff for them and the slab. Atoms count as bonded within 1.22 times the sum of their covalent radii plus 0.1 Å, and hollows of different stacking aren't told apart. Wavenumbers are with the slab held still, so by the reduced mass the stretch of a bond to one of its atoms is too low, by up to about half where that atom is much the lighter.", "search": "The learned potential PET-MAD relaxed 112 starts, which were made by docking it at random sites. It then tried 96 changes to the lowest. Another learned potential relaxed 144 more starts. DFT relaxed 5 of the proposed structures.", "known_errors": ["Against 9 binding energies of H, O and small molecules on Ru, Rh and Ir, derived from measurements, the mean absolute error was 0.33 eV (29% of the mean size) in rev-vdW-DF2, 0.49 (43%) in r²SCAN+rVV10, 0.33 (29%) in optB88-vdW and 0.29 (25%) in RPBE. In rev-vdW-DF2, all of them were too strong. RPBE's error is mostly that of NH₃ and two alkanes, which it binds too weakly or not at all. In rev-vdW-DF2, 7 differences between them of over 0.2 eV (0.61 on average) were 25% off, and 100% had the right sign. So rev-vdW-DF2 missed our pass mark (0.2 eV and 25%, with differences under 50% off and 85% right in sign). Trends between faces are barely tested. No measured case had a halogen, a precursor or a large ligand, or was on Mo or a compound.", "A random 75 early fragments were searched again, about three times as hard and from another seed. In rev-vdW-DF2 that found a state over 0.1 eV lower (3% of a mean formation energy) in 6 of them, by at most 0.8 eV. The larger ones among them had had about 50 to 65 starts on PET-MAD, where later ones have 112."], "formation_energy_eV": {"reaction": "6 CH4(g) → CH3C(CH2)C(CH3)CH3* + 6.5 H2(g)", "rev-vdW-DF2": 3.38, "r²SCAN+rVV10": 3.76, "optB88-vdW": 3.45, "RPBE": 5.64, "range": "2.26 eV, 56% of their mean size (0.38 eV without RPBE)", "signs": "agree"}, "in_rev-vdW-DF2": {"bonded": "C to 2 Ru; H to 1 Ru; C to 1 Ru (×2)", "bonds_to_the_slab_Å": {"C1–Ru(s)": [2.27, 2.35], "H2–Ru(s)": [2.01], "C4–Ru(s)": [2.14], "C9–Ru(s)": [2.28]}, "own_bonds_Å": {"C1–H2": 1.15, "C1–C4": 1.46, "C4–C5": 1.51, "C4–C9": 1.44, "C9–C10": 1.52, "C9–C14": 1.52}, "bader_charge_e": -0.44, "bader_charges_e": {"C1": -0.33, "C4": -0.08, "C5": 0.02, "C9": -0.09, "C10": 0.01, "C14": 0.01}, "work_function_eV": {"clean": 4.91, "with_it": 4.07}, "d_band_centre_of_the_bonded_atoms_when_clean_eV": -0.83, "largest_move_of_a_slab_atom_Å": 0.36, "wavenumbers_cm-1": "56 72 98 150 198 208 227 258 275 314 348 388 408 427 476 558 676 744 873 923 954 963 998 1016 1033 1081 1125 1143 1247 1325 1343 1353 1361 1370 1388 1416 1422 1425 1431 1454 2477 2741 2883 2895 2898 2952 2964 2964 2993 3006 3023", "poses_and_their_eV_above_it_on_the_structures_mesh": [["C to 2 Ru; H to 1 Ru; C to 1 Ru (×2)", 0.0], ["C to 1 Al and 2 Ru; C to 1 Ru (×2)", 0.11], ["C to 1 Al and 1 Ru; C to 1 Ru (×2)", 0.18]], "structure_Å": "C1 0.00 0.00 1.89; H2 -0.20 -1.12 2.02; H3 -0.86 0.56 2.27; C4 1.31 0.42 2.38; C5 2.23 -0.57 3.05; H6 3.30 -0.35 2.88; H7 2.05 -0.54 4.15; H8 2.04 -1.59 2.71; C9 1.49 1.85 2.44; C10 2.84 2.41 2.87; H11 2.83 2.68 3.94; H12 3.06 3.37 2.33; H13 3.68 1.73 2.70; C14 0.38 2.75 2.97; H15 -0.63 2.51 2.60; H16 0.57 3.81 2.73; H17 0.36 2.68 4.08; Ru(s) 1.30 1.02 0.33; Ru(s) -0.34 -1.42 0.04"}, "run_times": ["a search for a fragment's poses with the learned potential PET-MAD (81 atoms): 648 s on 16 vCPUs (Intel Xeon).", "relaxations with a learned potential, and not DFT (81 atoms): 18 s on one shared H100.", "rev-vdW-DF2 relaxation of a slab, 6 runs (64 to 81 atoms): 22 to 257 s each on 16 vCPUs (AMD EPYC, Intel Xeon).", "rev-vdW-DF2 single point on a slab, with a search for lower electronic states, 3 runs (64 to 81 atoms): 40 to 755 s each on 16 vCPUs (Intel Xeon).", "r²SCAN+rVV10 single point on a slab, with a search for lower electronic states, 2 runs (64 to 81 atoms): 60 to 187 s each on 16 vCPUs (AMD EPYC, Intel Xeon).", "optB88-vdW single point on a slab, with a search for lower electronic states, 2 runs (64 to 81 atoms): 26 to 61 s each on 16 vCPUs (AMD EPYC, Intel Xeon).", "RPBE single point on a slab, with a search for lower electronic states, 2 runs (64 to 81 atoms): 22 to 62 s each on 16 vCPUs (Intel Xeon).", "rev-vdW-DF2 force constants of an adsorbate by finite differences in the DFT code, 3 runs (81 atoms): 325 to 968 s each on 16 vCPUs (AMD EPYC, Intel Xeon)."]}